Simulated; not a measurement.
{"formula": "La2Rh4SnAs3", "space_group": "P-4m2", "property": "plasma frequency and Fermi velocity", "method": {"name": "r²SCAN", "program": "The DFT code and BoltzTraP2 26.3.1", "known_error": "In our tests on 28 metals, its plasma frequencies missed the measured ones by 13% in the median and were mostly too high, most of all in the magnets Fe and FeSn, at 1.7 and 2.6 times the measured."}, "notes": ["BoltzTraP2 interpolated the bands from 680 irreducible k-points. The sums over the Fermi surface are at 300 K, without spin–orbit coupling. The plasma frequency is Drude's, unscreened. All electrons are taken to have one mean free path λ, which isn't calculated. Correlations that make electrons heavier are left out."], "values": {"plasma_frequency_eV": 3.42, "rms_fermi_velocity_1e5_m_per_s": 3.42, "resistivity_times_mean_free_path_1e-16_ohm_m2": 15.7, "lowest_plasma_frequency_eV": 2.69, "highest_plasma_frequency_eV": 3.73, "resistivity_times_mean_free_path_along_best_axis_1e-16_ohm_m2": 13.6, "resistivity_times_mean_free_path_along_worst_axis_1e-16_ohm_m2": 23.0}, "structure": {"cell": {"a": 4.273, "c": 10.553}, "sites": [["La", "2g", 0, 0.5, 0.2422], ["Rh", "1a", 0, 0, 0], ["Rh", "1b", 0.5, 0.5, 0], ["Rh", "2g", 0, 0.5, 0.6399], ["Sn", "1c", 0.5, 0.5, 0.5], ["As", "1d", 0, 0, 0.5], ["As", "2g", 0, 0.5, 0.8695]], "relaxed_in": "r²SCAN", "starting_structure": "a calculated one from the Alexandria database"}, "ground_state": {"method": "r²SCAN", "program": "dft", "energy_above_hull_meV_per_atom": 72, "magnetic_order": "none"}, "notes_on_the_results": {"notes": ["The plasma frequency is 3.73 eV in the ab plane and 2.69 along c, with a root mean square of 3.42. On their own k-mesh, these sums have 0.74 states per eV and atom at the Fermi level.", "The resistivity times λ is 13.6 × 10⁻¹⁶ Ω m² in the ab plane and 23.0 along c, with a harmonic mean of 15.7."]}, "run_times": {"this_property": ["r²SCAN single point with band energies (10 atoms, 256 k-points, bands at 50 k-points): 26 s on 4 vCPUs (AMD EPYC).", "r²SCAN single point with band energies, 6 runs (10 atoms, 256 k-points): from 13 s (bands at 115 k-points) to 35 s (bands at 320 k-points) on 16 vCPUs (AMD EPYC), summing to 2.8 min.", "BoltzTraP2, band interpolation and Boltzmann transport, 4 runs (10 atoms, 7 bands): from 3 s (50 irreducible k-points) to 6 s (680 irreducible k-points) on 4 vCPUs (AMD EPYC), summing to 15 s.", "Together these used 47 vCPU-minutes."]}}